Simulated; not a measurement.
{"formula": "Rb2K3TlF6", "space_group": "C2/m", "property": "effective masses", "method": {"name": "r²SCAN without spin–orbit coupling or phonons, as the bare bands' conductivity masses, averaged over each edge's carriers at 300 K", "program": "The DFT code and BoltzTraP2 26.3.1"}, "notes": ["A carrier's mass is the harmonic mean over directions.", "The distance to the next band is the least at one k-point, among the states within 0.1 eV of the edge.", "Spin–orbit coupling on its heavy atoms can change the masses markedly.", "Values are capped at 50 mₑ. A heavier mass is only rough, and the interpolation's noise can make it far too light.", "Coordinates of k are in the reciprocal axes of the conventional cell.", "The remaining notes are on the crystal's structure and ground state.", "Without spin–orbit coupling, the gap in r²SCAN of a halide of Tl or Pb is typically about 10% too narrow.", "With spin–orbit coupling a gap in r²SCAN is usually too narrow, so it needn't be nearer the real one than the gap without."], "caution": "Some of these results are doubtful; see the notes after them.", "values": {"electron_mass_mₑ": 1.1, "electron_masses_by_direction_mₑ": {"along b": 0.36, "at 7° from the normal to the ab plane": "over 50", "at 7° from a": "over 50"}, "electron_density_of_states_mass_mₑ": 6.1, "effective_density_of_conduction_states_at_300_K_per_cm3": 3.7e+20, "conduction_bottom_at": "zone-boundary point k = (0.5, 0.5, 0)", "distance_to_the_next_conduction_band_eV": 1.32, "hole_mass_mₑ": 5.7, "hole_masses_by_direction_mₑ": {"along b": 2.1, "at 2° from c": 20, "at 2° from the normal to the bc plane": "over 50"}, "hole_density_of_states_mass_mₑ": 7.5, "effective_density_of_valence_states_at_300_K_per_cm3": 5.2e+20, "valence_top_at": "zone-boundary point k = (0.5, 0.5, −0.5)", "distance_to_the_next_valence_band_eV": 1.36}, "structure": {"cell": {"a": 16.856, "b": 3.854, "c": 7.754, "beta": 103.48}, "sites": [["Rb", "4i", 0.3336, 0, 0.1679], ["K", "2a", 0, 0, 0], ["K", "4i", 0.3341, 0, 0.6664], ["Tl", "2c", 0, 0, 0.5], ["F", "4i", 0.1631, 0, 0.0917], ["F", "4i", 0.1691, 0, 0.5738], ["F", "4i", 0.4967, 0, 0.7578]], "relaxed_in": "r²SCAN", "starting_structure": "a calculated one from the Alexandria database"}, "ground_state": {"method": "r²SCAN", "program": "dft", "energy_above_hull_meV_per_atom": 12, "magnetic_order": "none"}, "notes_on_the_results": {"notes": ["The conduction band comes within 0.02 eV of its bottom at the zone-boundary point k = (0.5, 0.5, −0.5) too.", "Electrons, whose edge lies at the zone-boundary point k = (0.5, 0.5, 0): 0.36 mₑ along b, 220 at 7° from the normal to the ab plane and 1400 at 7° from a, with a harmonic mean of 1.09. Their band comes within 0.02 eV of that edge at the zone-boundary point k = (0.5, 0.5, −0.5), where the gap counts as direct. Their density-of-states mass, with all bands and valleys, is 6.06 mₑ. At the edge's own wavevector, the next band lies 1.59 eV higher. Among the states within 0.1 eV of the edge, that vertical distance falls to about 1.32 eV.", "Holes, whose edge lies at the zone-boundary point k = (0.5, 0.5, −0.5): 2.14 mₑ along b, 20.1 at 2° from c and 150 at 2° from the normal to the bc plane, with a harmonic mean of 5.72. Their density-of-states mass, with all bands and valleys, is 7.54 mₑ. At the edge's own wavevector, the next band lies 1.48 eV lower. Among the states within 0.1 eV of the edge, that vertical distance falls to about 1.36 eV."], "on_the_method": {"known_error": "We have no test on bands as narrow as its holes', whose masses depend strongly on the functional, and whose real carriers often hop as small polarons."}}, "run_times": {"this_property": ["r²SCAN single point with band energies, 5 runs (12 atoms, 36 k-points): from 7 s (bands at 69 k-points) to 14 s (bands at 320 k-points) on 16 vCPUs, summing to 59 s.", "r²SCAN single point with band energies (12 atoms, 36 k-points, bands at 2 k-points): 5 s on 4 vCPUs (AMD EPYC).", "BoltzTraP2, band interpolation and Boltzmann transport (12 atoms, 2 bands, 531 irreducible k-points): 6 s on 4 vCPUs (AMD EPYC).", "Together these used 16 vCPU-minutes."]}}